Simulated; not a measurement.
{"formula": "TmCu3Fe4O12", "space_group": "Im-3", "property": "band gap", "method": {"name": "HSE06, without phonons or spin–orbit coupling", "program": "our DFT code", "known_error": "In our tests on 44 magnetic insulators of 3d metals, HSE06 missed the measured gap, mostly an edge of absorption, by 0.7 eV on average, and was usually too wide."}, "notes": ["Whether the gap is direct is judged in the zone of the magnetic cell, which is twice as large as the crystal's primitive cell and folds its bands.", "Real 4f levels can lie within the gap, and absorb light below it.", "The remaining notes are on the crystal's structure and ground state.", "The measured crystal that matches it was made under high pressure, and may be only metastable at normal pressure.", "Tm is calculated as trivalent, with its 4f electrons held in the core, so their moment and levels are left out. Its PAW file is pslibrary's, regenerated with an added f projector that was set by agreement with VASP.", "r²SCAN binds monovalent Cu in oxides too weakly against divalent Cu and the metal, by about 0.1 eV for each Cu atom in our test against measurement. So it makes Cu₂O unstable against CuO and Cu, though the real one is stable. Tm's empty 4f level may really lie below the conduction band, and narrow the gap.", "r²SCAN+U can choose the wrong magnetic order, or give one to a crystal that really has none."], "structure": {"cell": {"a": 7.348}, "sites": [["Tm", "2a", 0, 0, 0], ["Cu", "6b", 0, 0.5, 0.5], ["Fe", "8c", 0.25, 0.25, 0.25], ["O", "24g", 0, 0.1641, 0.3071]], "relaxed_in": "r²SCAN+U (U = 2.5 eV on Fe)", "starting_structure": "a measured one from the Crystallography Open Database"}, "values": {"band_gap_eV": 2.03, "gap_type": "direct", "least_direct_gap_eV": 2.03, "sizes_of_the_largest_moments_within_atomic_spheres_μB": {"Fe": 3.97}}, "ground_state": {"method": "r²SCAN+U", "program": "our DFT code", "energy_above_hull_meV_per_atom": 39, "band_gap_eV": 0.94, "magnetic_order_without_4f_moments": "antiferromagnetic"}, "run_times": {"this_property": ["Our DFT code, HSE06 single point with band energies (40 atoms, 3×3×3 k-mesh, bands at 4 k-points, spin-polarised): 6.6 min on 32 vCPUs (AMD EPYC)."]}}